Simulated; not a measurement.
{"formula": "SrCa5", "space_group": "Cm", "property": "orbital make-up of the electronic states", "method": {"name": "r²SCAN, with Löwdin's projections of the states", "program": "our DFT code", "known_error": "In our tests on 61 crystals, our DFT code and VASP agreed within 0.05 eV on a centre and 1 point on a share nine times in ten, but another choice of orbitals often changes a share by 10 to 60% of itself, and typically moves a centre by 0.1 eV, or by 0.3 for an early metal's d and 0.7 for a metal's p."}, "notes": ["Our DFT code projects the states on free atoms' orbitals, made orthogonal by Löwdin's method, and our own script averages over energy, so counts and shares are approximate.", "Densities of states are of both spins, and are converged to about 5%, except beside narrow peaks and in dips. Those at the Fermi level are averaged over about 0.1 eV, so beside a steep edge they take in its tail.", "The rest of the states lies in shells that aren't named, such as most elements' outer s, or in no orbital, as between the atoms. Most metals' empty p shells aren't projected on, so their neighbours' counts and shares take in part of that weight.", "The empty d shells of Sr and Ca are projected on for the shares, and not for the counts.", "The d shells of Sr and Ca are wide enough to take in part of the neighbours' states, so their weight at the Fermi level can be too high."], "values": {"states_at_the_fermi_level_per_eV_per_atom": 0.33, "mean_states_per_eV_per_atom_in_ranges_from_the_fermi_level": {"−1.5 to 0 eV": 0.77, "−0.3 to 0 eV": 0.6, "0 to 0.3 eV": 0.87, "0 to 1.5 eV": 1.3}, "shares_at_the_fermi_level_percent": {"Ca 3d": 54, "Sr 4d": 18, "the rest": 28}, "states_at_the_fermi_level_per_eV_per_atom_of_its_element": {"Sr 4d": 0.35, "Ca 3d": 0.22}}, "structure": {"cell": {"a": 14.784, "b": 4.016, "c": 9.518, "beta": 105.09}, "sites": [["Sr", "2a", 0, 0, 0], ["Ca", "2a", 0.053, 0, 0.6056], ["Ca", "2a", 0.3289, 0, 0.6592], ["Ca", "2a", 0.3832, 0, 0.2801], ["Ca", "2a", 0.6665, 0, 0.3362], ["Ca", "2a", 0.7231, 0, 0.941]], "relaxed_in": "r²SCAN", "starting_structure": "a calculated one from the Alexandria database"}, "ground_state": {"method": "r²SCAN", "program": "our DFT code", "energy_above_hull_meV_per_atom": null, "magnetic_order": "ferrimagnetic"}, "notes_on_the_results": {"notes": ["This analysis names no shell of its elements.", "Within 1.5 eV of the Fermi level the density of states, per eV and atom and averaged over about 0.1 eV, is highest (1.78) at +0.65 eV. Within 1.5 eV of the Fermi level it is lowest (0.27) at −0.05 eV.", "The remaining notes are on the crystal's structure and ground state.", "The spin density's absolute value adds up to 3.34 μB per formula unit, and the moments within atomic spheres, without their signs, to 0.22. Before it's relaxed, this state lies 28 meV per atom below the one without spin. Another pattern of the spins is too close in energy to rank, so the pattern is in doubt, and with it the bands near the Fermi level. DFT often gives a metal weak moments that the real one lacks, so this one's may not be real.", "The energy above the hull has no value, since the competing phases weren't searched for spins that no one atom holds, which could lower them too."]}, "run_times": {"this_property": ["Our DFT code, r²SCAN single point with density of states (6 atoms, 324 k-points, 2,023-point k-mesh for the density of states, spin-polarised): 38 min on 4 vCPUs (Intel Xeon).", "Our DFT code, r²SCAN single point with density of states (6 atoms, 324 k-points, 2,023-point k-mesh for the density of states, spin-polarised): 24 min on 16 vCPUs (Intel Xeon).", "Together these used 9.0 vCPU-hours."]}}